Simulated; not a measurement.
{"formula": "Y3Mg3N", "space_group": "Fd-3m", "property": "electric field gradients and quadrupole couplings", "method": {"name": "r²SCAN", "program": "dft", "known_error": "In our tests on 74 crystals, 83 quadrupole couplings of various elements lay typically 10% from the measured ones, and within 25% four times in five, though small ones can be far off."}, "notes": ["The gradients are for atoms at rest. Vzz is the tensor's principal value of largest size. A coupling is the size of eQVzz/h, for the isotope's tabulated quadrupole moment Q (Stone, IAEA, INDC(NDS)-0833, 2021). A site's number counts its element's sites in the structure's order."], "caution": "Some of these results are doubtful; see the notes after them.", "structure": {"origin_choice": 2, "cell": {"a": 13.602}, "sites": [["Y", "48f", 0.4448, 0.125, 0.125], ["Mg", "16c", 0, 0, 0], ["Mg", "32e", 0.2047, 0.2047, 0.2047], ["N", "16d", 0.5, 0.5, 0.5]], "relaxed_in": "r²SCAN", "starting_structure": "a calculated one from the Alexandria database"}, "values": {"sites": {"Y": {"Vzz_1e21_V_per_m2": -7.67, "asymmetry": 0.2}, "Mg1": {"Vzz_1e21_V_per_m2": 0.4, "asymmetry": 0.0, "isotope": "25Mg", "quadrupole_coupling_size_MHz": 1.9, "highest_NQR_line_MHz": 0.571}, "Mg2": {"Vzz_1e21_V_per_m2": -0.9, "asymmetry": 0.0, "isotope": "25Mg", "quadrupole_coupling_size_MHz": 4.34, "highest_NQR_line_MHz": 1.3}, "N": {"Vzz_1e21_V_per_m2": -0.65, "asymmetry": 0.0, "Vzz_axis": "along ⟨111⟩", "isotope": "14N", "quadrupole_coupling_size_MHz": 0.322, "highest_NQR_line_MHz": 0.242}}}, "ground_state": {"method": "r²SCAN", "program": "dft", "energy_above_hull_meV_per_atom": 61, "magnetic_order": "none"}, "notes_on_the_results": {"notes": ["Among the atoms of N, Vzz lies along 4 different directions.", "By Löwdin's projections, N's p orbital along the axis of Vzz holds 1.43 electrons, and the two across it 1.42 each on average. These counts move charge from anions to cations, so they compare only between sites with like neighbours, and to about 0.03 electron. In our tests an imbalance of under 0.2 electron followed the gradient poorly.", "At Y, Mg1 and Mg2, a coarser mesh of k-points may change the gradient by up to a quarter, or by 0.04 × 10²¹ V/m² where it is small."]}, "run_times": {"this_property": ["r²SCAN single point with electric field gradients, 2 runs (28 atoms): 9 s (5×5×5 k-mesh) and 11 s (6×6×6 k-mesh) on 16 vCPUs (AMD EPYC).", "r²SCAN single point (28 atoms, 5×5×5 k-mesh): 12 s on 16 vCPUs (AMD EPYC).", "Together these used 8.5 vCPU-minutes."]}}